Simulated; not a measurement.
{"formula": "Li2PaF7", "space_group": "C2/c", "property": "refractive index and optical absorption", "method": {"name": "r²SCAN by independent particles, moved to HSE06's gap, without excitons, local fields, phonons or spin–orbit coupling", "program": "dft", "known_error": "In our tests on 54 crystals with direct gaps over 1.2 eV, it missed the refractive index measured below the gap by 3% on average, while Abbe numbers were about a quarter too high, and absorption near the edge was often only half the measured."}, "notes": ["If p, d or f levels of Pa form a band edge, spin–orbit coupling mixes them, which can brighten a weak or forbidden transition, though not one that parity forbids. r²SCAN misplaces the f levels of Pa, so the transitions from or to them are unreliable.", "The onsets share the error of HSE06's gap. In our three tests on gaps that end in an empty f level, HSE06 without spin–orbit coupling lay 0 to 1.1 eV above the measured optical gap.", "Coordinates of k are in the reciprocal axes of the conventional cell.", "The remaining notes are on the crystal's structure and ground state.", "Few compounds of Pa have been made, so a missing competing phase is likelier than usual.", "Where empty 5f levels set the gap, that in r²SCAN can be far narrower than a hybrid functional's, and we haven't tested it against measurement.", "With spin–orbit coupling a gap in r²SCAN is usually too narrow, so it needn't be nearer the real one than the gap without."], "caution": "Some of these results are doubtful; see the notes after them.", "structure": {"cell": {"a": 11.803, "b": 5.819, "c": 7.994, "beta": 120.7}, "sites": [["Li", "8f", 0.1893, 0.1268, 0.297], ["Pa", "4e", 0, 0.6373, 0.25], ["F", "4e", 0, 0.0048, 0.25], ["F", "8f", 0.0614, 0.3041, 0.0527], ["F", "8f", 0.1575, 0.3945, 0.4177], ["F", "8f", 0.1799, 0.2318, 0.7625]], "relaxed_in": "r²SCAN", "starting_structure": "a guess, made by putting other elements into another crystal's structure, and relaxing or resizing it with learned potentials"}, "values": {"refractive_index_at_long_wavelengths": 1.58, "electronic_permittivity": 2.48, "refractive_index_at_589_nm": 1.59, "refractive_index_at_589_nm_by_polarisation": {"along b": 1.58, "at 26° from a": 1.59, "at 57° from c": 1.6}, "birefringence_at_long_wavelengths": 0.014, "birefringence_at_589_nm": 0.015, "abbe_number": 51, "onset_of_direct_absorption_at_1_per_μm_eV": 6.42, "onset_above_band_gap_eV": 0.0, "onset_of_direct_absorption_at_10_per_μm_eV": 6.46, "direct_absorption_at_589_nm_per_μm": 0, "efficiency_of_an_ideal_solar_cell_0.5_μm_thick_by_direct_absorption_percent": 0.0}, "ground_state": {"method": "r²SCAN", "program": "dft", "energy_above_hull_meV_per_atom": 10, "magnetic_order": "none"}, "notes_on_the_results": {"notes": ["Every transition is moved up by 1.71 eV, which makes the least direct gap 6.42 eV, as in HSE06. That is also its band gap.", "The transition across r²SCAN's least direct gap, at a point near k = (0.31, 0, 0.29), is weak: its Kane energy 2|p|²/m is 0.09 eV, as a mean over polarisations. That is summed over the 2 transitions within about 0.03 eV of the lowest. No transition at that point up to 3.0 eV higher has a mean Kane energy of 1 eV. But absorption is strong just above that gap, so the transition across the least direct gap doesn't describe the edge.", "The polarisations' onsets lie close together: their spread, from where one reaches 1 per μm to where all do, is 0.04 eV.", "Up to 13 eV, the mean ε₂, smoothed by 0.1 eV, has a peak of 3.0 at 7.2 eV.", "Spin–orbit coupling, which is left out, narrows the least direct gap by 0.32 eV, and may move the onsets by as much."]}, "run_times": {"this_property": ["HSE06 single point with band energies (20 atoms, 30 k-points, bands at 9 k-points): 3.1 min on 16 vCPUs (Intel Xeon).", "r²SCAN single point with independent-particle optics (20 atoms, 72 k-points, 36-point k-mesh for the optics, 146 bands, k·p interpolation between the k-points): 3.7 min on 4 vCPUs (Intel Xeon).", "r²SCAN single point with independent-particle optics (20 atoms, 72 k-points, 1 k-point for the optics, 60 empty bands): 39 s on 4 vCPUs (Intel Xeon).", "Together these used 67 vCPU-minutes."]}}